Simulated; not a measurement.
{"formula": "BaZrO3", "space_group": "R-3c", "property": "point defect", "of": {"defect": "Ba on Zr's site"}, "method": {"name": "r²SCAN supercell at one k-point, searched from several starting structures in PBEsol, relaxed in VASP, given its energies by single points in our DFT code, corrected for its size, and set against HSE06's band edges", "program": "VASP 6.6.1 for the supercells' structures, with our DFT code for their energies, our DFT code for the band edges and the permittivity, and pydefect 0.10.1 for the correction", "known_error": "This sort of defect wasn't checked systematically, but donors' levels deeper than 0.1 eV were 0.4 eV from measured ones on average, and anion vacancies' 0.6 eV; formation energies were 0.5 eV off for Schottky and Frenkel pairs, nearly all in halides, and a like calculation of neutral oxygen vacancies was 0.8 eV off. All those tests but the oxygen vacancies' had VASP's energies for the supercells, and not our DFT code's. The cells weren't relaxed again in our DFT code, which would usually change the energies only slightly."}, "notes": ["Charges from +4 to −2 were calculated, in a supercell of 60 atoms whose images lie 10.3 Å apart. There, at one mean-value k-point, away from Γ, VASP relaxed 28 defect structures with PBEsol, and then, with r²SCAN, the best at each charge that the defect held. A relaxation stops, often at its first step in the second functional, once it is predicted to gain under 4 meV more in the first or 8 meV in the second, and that gain is counted. One that runs out of steps may have up to 50 meV left. The size correction (after Kumagai and Oba) uses a static permittivity of 53 to 54 by axis.", "The remaining notes are on the crystal's structure and ground state.", "The gap in r²SCAN is typically 20 to 30% too narrow, by our tests."], "caution": "Some of these results are doubtful; see the notes after them.", "values": {"host_band_gap_eV": 4.7, "stable_charges": null, "transition_levels": [{"charges": "+3/+2", "above_valence_band_eV": null, "below_conduction_band_eV": null}, {"charges": "+2/0", "above_valence_band_eV": null, "below_conduction_band_eV": null}, {"charges": "0/-2", "above_valence_band_eV": 1.43, "below_conduction_band_eV": 3.27}], "formation_energy_with_fermi_level_at_valence_band_top_eV": {"+3": null, "+2": null, "+1": 4.43, "0": 4.39, "-2": 7.25}, "formation_energy_with_fermi_level_in_mid_gap_eV": 2.55, "growth_for_these_energies": {"favours_the_defect": "most", "chemical_potentials_from_elements_at_0_K_eV": {"Ba": -4.62, "Zr": -10.06}, "in_equilibrium_with": ["O₂ gas at 1000 K and 1 bar", "solid Ba₄Zr₃O₁₀ from Alexandria"]}, "opposite_growth": {"chemical_potentials_from_elements_at_0_K_eV": {"Ba": -1.34, "Zr": -0.4}, "in_equilibrium_with": ["solid ZrO₂ from the Materials Project", "solid ZrO (structure by analogy)"], "adds_to_formation_energy_eV": 6.38}, "unpaired_electrons": {"+3": 1, "+2": 0, "0": 0, "-2": 0}}, "structure": {"cell": {"a": 5.947, "c": 14.564}, "sites": [["Ba", "6a", 0, 0, 0.25], ["Zr", "6b", 0, 0, 0], ["O", "18e", 0.4921, 0, 0.25]], "relaxed_in": "r²SCAN", "starting_structure": "a calculated one from the Open Quantum Materials Database"}, "ground_state": {"method": "r²SCAN", "program": "our DFT code", "energy_above_hull_meV_per_atom": 0, "magnetic_order": "none"}, "notes_on_the_results": {"notes": ["Aligned by the mean electrostatic potential, HSE06's valence-band top lies 0.72 eV below r²SCAN's, and its conduction-band bottom 0.29 eV above r²SCAN's, whose gap is 3.69 eV with the supercell's settings. Unless it is said below, a deep level stays put while those edges move, so its depth changes by that edge's shift.", "The formation energies and levels are from single points in our DFT code with r²SCAN, at the same k-point, on the structures that VASP relaxed: the perfect cell's and the defect's at charges of +4, +3, +2, +1, 0, −1 and −2, and also as the trapped hole distorts it. The elements' energies are our DFT code's too, as the chemical potentials are. The structures, the spins, the orbitals that decide which states count and the relaxation that follows a capture are VASP's. So are r²SCAN's own gap and band edges above.", "The level (0/−2) takes more than one electron at once (negative U), and there the charge −1 lies 0.15 eV higher with its hole self-trapped (and its self-interaction taken out). It isn't clear whether one of its orbitals shifts with a band edge from r²SCAN to HSE06, which leaves its level (+4/+3) unsettled.", "At a charge of −2, it has 6 O at 2.40 to 2.49 Å, where Zr had 6 O at 2.10 Å. At a charge of 0, it has 6 O at 2.43 to 2.84 Å, where Zr had 6 O at 2.10 Å, and lies 0.6 Å off the site, and one O atom has moved 1.6 Å away from the defect's site, and two O have formed a bond of 1.49 Å. At a charge of +3, with one unpaired electron and 69% of the atoms' spin on two O, it has 6 O at 2.38 to 2.69 Å, where Zr had 6 O at 2.10 Å, and lies 0.8 Å off the site, and one O atom has moved 1.6 Å away from the defect's site, and two O have formed a bond of 1.38 Å. At a charge of +4, with two unpaired electrons and 72% of the atoms' spin on four O, it has 6 O at 2.37 to 2.70 Å, where Zr had 6 O at 2.10 Å, and lies 0.7 Å off the site, and one O atom has moved 1.5 Å away from the defect's site, and two O have formed a bond of 1.37 Å.", "The following capture's numbers are only for information, and aren't settled, since one of its two states is never stable. At a charge of −1 the defect can capture an electron from the conduction-band bottom, which frees 3.42 eV. The atoms then move, by 5.3 amu^½ Å in mass-weighted distance, and give 1.44 eV to phonons, so the emission peaks at 1.99 eV. Of that relaxation, 0.39 eV is the correction for the cell's size, mostly for the ions' polarisation beyond it. The motion and its forces are only those within the cell. By the forces that set off that motion, the phonons' mean energy is 56 meV, and so the Huang–Rhys factor is 26. That makes the band 0.67 eV wide at half its height in the cold, and 0.75 eV at 300 K. The two states' parabolas cross 0.69 eV up, which is the classical barrier to capture without light. Any error in HSE06's gap passes into these energies. This capture is at the level (−1/−2), 1.28 eV above the valence-band top and 3.42 eV below the conduction-band bottom. That isn't among the levels above, since the state at a charge of −1 misses being stable by 0.15 eV where it comes nearest. In that state the hole traps itself. It is shared by two O, which close from 2.69 to 2.24 Å and hold 42% and 39% of its orbital.", "Where this defect's charge is +4, +3, +2 or +1, an atom has left its site, or a carrier lies some way off, so the defect has no clear centre. The size correction's point charge is then put at whichever of several places, among the defect's parts, makes the correction largest. One point charge describes so extended a defect only roughly, so those energies and their levels are less sure.", "The energy at a charge of +4 turns on whether one of its orbitals shifts with a band edge from r²SCAN to HSE06, so neither that nor its levels are settled. The closed shell at a charge of +2 came out unstable beside a stable open one, from whose structure it wasn't started. So a lower form or spin of it may have been missed, and its energy and levels aren't settled. Whether a charge more positive than +3 is stable isn't known, since that turns on an energy that this method can't give.", "These numbers aren't settled, and are only for information. The charges that came out stable are +4, +3, 0 and −2.", "With the Fermi level at the valence-band top, the formation energy is 5.97 eV at a charge of −1. By these runs that charge is never stable.", "O₂ is taken as no richer than at 1000 K and 1 bar, and all else is at 0 K. With the Fermi level less than 1.08 eV below the conduction-band bottom its energy is below zero, so it would form until it had pushed the Fermi level back. The supercell's shape and volume were held, and the strain around this Ba reaches its images, so the formation energies may be too high or too low.", "Its structure at a charge of +2 isn't described here, and may differ by bonds that are broken or made. Each charge's spin was chosen at a k-point that splits degenerate levels, and in PBEsol unless another came close there, so a higher one may be the true one. This Ba has no valence electron left to give once the defect's charge is −2, so at 0 the further holes are on the host's atoms. Only the nearest neighbours are listed, so longer bonds may be left out. HSE06 often makes so wide a gap too narrow, by a few tenths of an eV or, in the widest, by over 2 eV, so levels may lie further from one edge or both than is given, and one just inside the true gap may be missed. The edges' error also passes into the formation energies of charged states, and of those with a shallow or localised carrier.", "At one or more charges, the potentials at the distant atoms, on which the correction for the supercell's size is aligned, disagree among themselves. So that correction is unusually uncertain there, and the values that it's likeliest to spoil aren't given.", "The remaining notes are on the crystal's structure and ground state.", "The crystal's structure is within 0.1 Å of space group Pm-3m."]}, "run_times": {"this_property": ["Our DFT code, r²SCAN single point, 2 runs (10 atoms): 6 s (4×4×4 k-mesh) and 10 s (7×7×7 k-mesh) on 4 vCPUs (AMD EPYC).", "Our DFT code, HSE06 single point (10 atoms, 50 k-points): 11 s on 16 vCPUs (AMD EPYC).", "Our DFT code, r²SCAN single point with band energies (10 atoms, 5×5×5 k-mesh, bands at 4 k-points): 7 s on 4 vCPUs (AMD EPYC).", "Our DFT code, r²SCAN DFPT Γ-point phonons, permittivity and Born charges with their ground state (10 atoms, 4×4×4 k-mesh, further k-points of its own for the field's response): 14 s on 16 vCPUs (AMD EPYC).", "pydefect, finite-size charge corrections, 41 runs: 2 to 3 s each on 4 vCPUs (AMD EPYC), summing to 95 s.", "Our DFT code, r²SCAN single point, 9 runs (60 atoms, 1 k-point): from 11 s to 57 s (spin-polarised, charged cell) on 4 vCPUs (Intel Xeon), summing to 5.0 min.", "Our DFT code, r²SCAN single point with band energies (10 atoms, 5×5×5 k-mesh, bands at 16 k-points): 17 s on 4 vCPUs (Intel Xeon).", "Its runs, timed or not, include those on the perfect crystal, and any on an element, but not those behind its hull of competing phases."]}}